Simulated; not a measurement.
{"formula": "MnVO3", "space_group": "P-1", "property": "refractive index and optical absorption", "method": {"name": "r²SCAN+U by independent particles, moved to HSE06's gap, without excitons, local fields, phonons or spin–orbit coupling", "program": "dft", "known_error": "We have no test on magnets, and in our tests on 54 other crystals with direct gaps over 1.2 eV, it missed the refractive index measured below the gap by 3% on average."}, "notes": ["In a magnet one shift for all transitions is crude, and those within an ion's own shell, which colour many such crystals, are missing.", "The onsets share the error of HSE06's gap. In our tests on 44 magnetic insulators of 3d metals, HSE06 missed the measured gap, mostly an edge of absorption, by 0.7 eV on average, and was usually too wide.", "The remaining notes are on the crystal's structure and ground state.", "In our tests on oxides, the gap in r²SCAN with a U missed measured ones by 0.5 eV on average, and was about as often too wide as too narrow.", "r²SCAN+U can choose the wrong magnetic order, or give one to a crystal that really has none.", "With a U, an order of the d orbitals can distort a crystal far more than it really does."], "caution": "The crystal's structure or ground state is in some doubt; see the notes after the results.", "values": {"refractive_index_at_long_wavelengths": 2.41, "electronic_permittivity": 5.79, "refractive_index_at_589_nm": 2.61, "refractive_index_at_589_nm_by_polarisation": {"at 58° from a": 2.42, "at 26° from b": 2.5, "at 32° from a": 2.88}, "birefringence_at_long_wavelengths": 0.351, "birefringence_at_589_nm": 0.464, "abbe_number": null, "onset_of_direct_absorption_at_1_per_μm_eV": 2.72, "onset_above_band_gap_eV": 0.04, "onset_of_direct_absorption_at_10_per_μm_eV": 2.89, "direct_absorption_at_589_nm_per_μm": 0, "efficiency_of_an_ideal_solar_cell_0.5_μm_thick_by_direct_absorption_percent": 8.4}, "structure": {"cell": {"a": 5.012, "b": 5.099, "c": 5.515, "alpha": 62.56, "beta": 64.61, "gamma": 61.57}, "sites": [["Mn", "2i", 0.1449, 0.1371, 0.08], ["V", "2i", 0.354, 0.3365, 0.4521], ["O", "2i", 0.0751, 0.4464, 0.2714], ["O", "2i", 0.2805, 0.9343, 0.7293], ["O", "2i", 0.4713, 0.7141, 0.2645]], "relaxed_in": "r²SCAN+U (U = 1.7 eV on Mn and 1 eV on V)", "starting_structure": "a calculated one from the Open Quantum Materials Database"}, "ground_state": {"method": "r²SCAN+U", "program": "dft", "energy_above_hull_meV_per_atom": 13, "magnetic_order": "antiferromagnetic"}, "notes_on_the_results": {"notes": ["Every transition is moved up by 1.29 eV, which makes the least direct gap 2.70 eV, as in HSE06. The band gap in HSE06 is 2.67 eV, and without phonons nothing is absorbed between the two.", "The transition across r²SCAN+U's least direct gap is weak: its Kane energy 2|p|²/m is 0.02 eV, as a mean over polarisations. No transition at that point up to 3.0 eV higher has a mean Kane energy of 1 eV.", "Some polarisation reaches 1 per μm at 2.70 eV, and at 2.78 eV all of them do, a spread of 0.09 eV. The first polarisation lies at 22° from c and the last at 36° from b, 77° apart.", "Up to 10 eV, the mean ε₂, smoothed by 0.1 eV, has peaks of 6.1 at 3.6 eV, 4.9 at 5.7 eV and 5.8 at 8.7 eV.", "The mean index rises by 0.2539 from 656 to 486 nm, for an Abbe number of 6.3, which doesn't count, since the crystal absorbs at or near those wavelengths.", "Sunlight (AM1.5G) offers 4.3 mA/cm² above the band gap of 2.67 eV, of which a film 500 nm thick on a mirror, with no reflection at its front, absorbs 3.9. With only the radiative loss of a perfect absorber with that gap, a film's efficiency would be 8.4%.", "The remaining notes are on the crystal's structure and ground state.", "The crystal's relaxation began in space group R-3 with 10 atoms in the primitive cell, and didn't keep that symmetry.", "The pattern of the opposed spins is in doubt, since the order that was lowest in rougher runs seems to lack a change of structure by which the ground state gained.", "Against the structure on which the magnetic orders were first compared, the lowest one's relaxation strains the crystal by up to 2.9% and shifts atoms by up to 0.08 Å."]}, "run_times": {"this_property": ["HSE06 single point with band energies (20 atoms, 32 k-points, bands at 4 k-points, spin-polarised): 55 s on 16 vCPUs (AMD EPYC).", "r²SCAN+U single point with independent-particle optics, 2 runs (20 atoms, 196 k-points, spin-polarised): 83 s (1 k-point for the optics, 65 empty bands) and 31 min (91 empty bands, k·p interpolation between the k-points) on 16 vCPUs (AMD EPYC).", "Together these used 8.9 vCPU-hours."]}}